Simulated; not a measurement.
{"formula": "UNi2Sn", "space_group": "Fm-3m", "property": "phonon spectrum", "method": {"name": "harmonic phonons by finite displacements in r²SCAN", "program": "Our DFT code for the forces and phonopy 4.13 for the interpolation, with our own scripts for the force constants and sums", "known_error": "In our tests of r²SCAN, 11 of 136 crystals with a measured structure had an imaginary mode, and in 7 crystals whose lowest mode was at 20i to 73i cm⁻¹, VASP's lay within 9 cm⁻¹ of it."}, "notes": ["The force constants are from frozen waves at 9 distinct wavevectors, on a superlattice that is at least 12 Å across. The softest waves were calculated again with more k-points.", "Its magnetic state has less symmetry than its space group, as has any distortion that comes with it, which can split modes, and where it makes two kinds of one named point, the softer is listed.", "The electrons are smeared by 0.15 eV, which weakens any anomaly that comes from the Fermi surface.", "The zone's boundary is listed only where a wave doubles the cell.", "The k-points can move a metal's low modes far: in our tests a denser mesh raised one by half in one metal, and made a large imaginary one real in another.", "The dispersion's lines are in the reciprocal axes of the conventional cell, and run from Γ up to the wave that doubles the primitive cell. A point with * is interpolated, which is least sure for the lowest branches, and can make a real mode imaginary. The moments make some equivalent directions unlike. Each line is only one of those, and its indices don't say which.", "A negative frequency is an imaginary one.", "The vibrations are calculated without spin–orbit coupling, which can shift them with such heavy atoms.", "The remaining notes are on the crystal's structure and ground state.", "A partly filled 5f shell has several states in r²SCAN, and a calculation can end in one that is up to 0.1 eV per atom above the lowest, with another gap and another ranking of the magnetic orders. In our tests, r²SCAN's volumes for metals with moments on uranium ran from 4% too small to 7% too large.", "DFT can miss strong correlation in the 5f bands of uranium, so the real states at the Fermi level may be quite different.", "r²SCAN can give a metal moments that are too large, or that the real one lacks, and can choose the wrong order."], "caution": "Some of these results are doubtful; see the notes after them.", "structure": {"cell": {"a": 6.486}, "sites": [["U", "4a", 0, 0, 0], ["Ni", "8c", 0.25, 0.25, 0.25], ["Sn", "4b", 0.5, 0.5, 0.5]], "relaxed_in": "r²SCAN", "starting_structure": "a measured one from the Crystallography Open Database"}, "values": {"has_imaginary_modes": true, "most_imaginary_frequency_cm-1": -28, "most_imaginary_at": "W", "highest_frequency_cm-1": 166, "optical_frequencies_at_gamma_cm-1": [58, 58, 86, 140, 140, 146, 150, 156, 156], "frequencies_at_zone_boundary_cm-1": {"L": [-19, 56, 66, 68, 75, 75, 128, 130, 136, 138, 142, 144], "X": [24, 30, 66, 69, 90, 92, 94, 94, 95, 158, 165, 166]}, "dispersion_cm-1": {"(ζ, 0, 0)": {"ζ = 0": [0, 0, 0, 58, 58, 86, 140, 140, 146, 150, 156, 156], "ζ = 1/4*": [16, 21, 51, 56, 66, 79, 135, 137, 141, 147, 151, 158], "ζ = 1/2*": [18, 34, 62, 69, 79, 79, 116, 122, 127, 144, 154, 162], "ζ = 3/4*": [20, 31, 74, 78, 79, 85, 89, 106, 110, 157, 158, 165], "ζ = 1": [24, 30, 66, 69, 90, 92, 94, 94, 95, 158, 165, 166]}, "(ζ, ζ, 0)": {"ζ = 0": [0, 0, 0, 58, 58, 86, 140, 140, 146, 150, 156, 156], "ζ = 1/4*": [24, 33, 59, 61, 68, 77, 126, 136, 139, 148, 151, 152], "ζ = 1/2": [34, 39, 50, 79, 81, 83, 113, 122, 125, 145, 148, 155], "ζ = 3/4*": [32, 45, 47, 59, 80, 91, 98, 105, 112, 157, 159, 159], "ζ = 1": [38, 38, 68, 73, 80, 89, 89, 94, 94, 156, 166, 166]}, "(ζ, ζ, ζ)": {"ζ = 0": [0, 0, 0, 58, 58, 86, 140, 140, 146, 150, 156, 156], "ζ = 1/8*": [20, 22, 38, 58, 60, 83, 133, 138, 144, 148, 154, 155], "ζ = 1/4*": [39, 40, 45, 61, 74, 88, 113, 135, 140, 144, 149, 152], "ζ = 3/8*": [23, 54, 62, 62, 74, 86, 116, 132, 137, 140, 145, 148], "ζ = 1/2": [-19, 56, 66, 68, 75, 75, 128, 130, 136, 138, 142, 144]}}, "density_of_states": {"bin_width_cm-1": 10, "percent_of_modes": [0, 2, 4, 5, 5, 7, 9, 7, 6, 6, 6, 7, 7, 3, 9, 11, 5], "percent_imaginary": 1.8}, "mean_frequency_cm-1": null, "zero_point_energy_meV_per_atom": null, "vibrational_entropy_J_per_K_mol_atoms": null, "isochoric_heat_capacity_J_per_K_mol_atoms": null}, "ground_state": {"method": "r²SCAN", "program": "our DFT code", "energy_above_hull_meV_per_atom": 49, "magnetic_order": "antiferromagnetic"}, "notes_on_the_results": {"notes": ["There are imaginary modes at 2 of the 9 wavevectors that were calculated. The lowest calculated mode is 28i cm⁻¹ at W. It has 73% of its kinetic energy on Ni and 27% on U. Ni moves furthest. So in r²SCAN the crystal would distort at 0 K, but that functional can invent such a mode in a magnetic metal. In our test it gave a stable ferromagnet (hcp Co) a mode of about 250i cm⁻¹ in two codes, where PBEsol has a real one at 266 cm⁻¹.", "The sums over the modes don't count as values, since they need every mode to be real. With every imaginary mode, which is 1.8% of all, taken as a real one of the same size, the sums over the zone give a mean frequency of 96 cm⁻¹, a zero-point energy of 17.9 meV per atom, and at 298 K an entropy of 48.0 and a heat capacity of 24.4 J/(K·mol of atoms).", "The forces are those of its calculated antiferromagnetic order at 0 K.", "The remaining notes are on the crystal's structure and ground state.", "The ground state's moments on uranium are the spins alone, without the orbital moments that spin–orbit coupling brings. The real moments on uranium, and their order, may be quite different, and in many such metals they vanish.", "In its magnetic order, a distortion strains the crystal by up to 1.4%, which is averaged out in the structure that is given."]}, "run_times": {"this_property": ["Our DFT code, r²SCAN single point, 23 runs (spin-polarised): from 35 s (8 atoms, 3,200 k-points) to 39 min (16 atoms, 600 k-points) on 16 vCPUs, summing to 5.6 h.", "Our DFT code, r²SCAN single point, 17 runs (spin-polarised): from 21 min (16 atoms, 1,600 k-points) to 78 min (32 atoms, 300 k-points) on 32 vCPUs (Intel Xeon), summing to 13 h.", "phonopy, phonon spectrum and thermal properties from given force constants (4 atoms): 2 s on 4 vCPUs (Intel Xeon).", "phonopy, phonon density of states from given force constants (4 atoms): 2 s on 4 vCPUs (Intel Xeon).", "phonopy, phonon dispersion from given force constants (4 atoms): 2 s on 4 vCPUs (Intel Xeon).", "Together these used 494 vCPU-hours."]}}